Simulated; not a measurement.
{"formula": "RbNdMo2O8", "space_group": "Pbcn", "property": "point defect", "of": {"defect": "Sm on Nd's site"}, "method": {"name": "r²SCAN supercell at one k-point, searched from several starting structures in PBEsol, corrected for its size, and set against HSE06's band edges, with the 4f electrons of Sm held in the core, as many as Sm³⁺ has", "program": "VASP 6.6.1, with our DFT code for the band edges and the permittivity, and pydefect 0.10.1 for the correction", "known_error": "This sort of defect wasn't checked systematically, but donors' levels deeper than 0.1 eV were 0.4 eV from measured ones on average, and anion vacancies' 0.6 eV; any level at which the 4f shell of Sm gains or loses an electron is missing, and so is any charge that needs one; formation energies were 0.5 eV off for Schottky and Frenkel pairs, nearly all in halides, and a like calculation of neutral oxygen vacancies was 0.8 eV off."}, "notes": ["Aligned by the mean electrostatic potential, HSE06's valence-band top lies 0.70 eV below r²SCAN's, and its conduction-band bottom 0.36 eV above r²SCAN's, whose gap is 4.07 eV with the supercell's settings. The 4f electrons of Nd are held in the core, so any band edge, level or trapping that they would bring is left out. Unless it is said below, a deep level stays put while those edges move, so its depth changes by that edge's shift.", "The 4f electrons of Sm are held in the core, so any band edge, level or trapping that they would bring is left out.", "O₂ is taken as no richer than at 1000 K and 1 bar, and all else is at 0 K.", "An electron that might trap itself beside it wasn't sought. Only the nearest neighbours are listed, so longer bonds may be left out. In such a compound of Mo, HSE06's gap may be too wide as well as too narrow, and the levels' depths err with it. The edges' error also passes into the formation energies of charged states, and of those with a shallow or localised carrier.", "The remaining notes are on the crystal's structure and ground state.", "Nd is calculated as trivalent, with its 4f electrons held in the core, so their moment and levels are left out. Its PAW file is pslibrary's, regenerated with an added f projector that was set by agreement with VASP.", "The gap in r²SCAN is usually too narrow, but the 4f levels that are left out, above all Pr's and Tb's, can really lie inside a wide gap, and make the real one narrower still."], "caution": "Some of these results are doubtful; see the notes after them.", "values": {"host_band_gap_eV": 5.13, "stable_charges": [0], "transition_levels": [], "formation_energy_with_fermi_level_at_valence_band_top_eV": {"0": 0.06}, "formation_energy_with_fermi_level_in_mid_gap_eV": 0.06, "growth_for_these_energies": {"favours_the_defect": "most", "chemical_potentials_from_elements_at_0_K_eV": {"Sm": -9.21, "Nd": -9.04}, "in_equilibrium_with": ["solid RbSmMo₂O₈ from the Materials Project"]}}, "structure": {"cell": {"a": 5.184, "b": 19.056, "c": 8.261}, "sites": [["Rb", "4c", 0, 0.2299, 0.25], ["Nd", "4c", 0, 0.9933, 0.25], ["Mo", "8d", 0.0197, 0.3995, 0.5158], ["O", "8d", 0.1034, 0.3156, 0.9748], ["O", "8d", 0.2348, 0.4091, 0.683], ["O", "8d", 0.2205, 0.4015, 0.3431], ["O", "8d", 0.2452, 0.4629, 0.0011]], "relaxed_in": "r²SCAN", "starting_structure": "a measured one from the Crystallography Open Database"}, "ground_state": {"method": "r²SCAN", "program": "our DFT code", "energy_above_hull_meV_per_atom": 0, "magnetic_order_without_4f_moments": "none"}, "notes_on_the_results": {"notes": ["Charges from +2 to −2 were calculated, in a supercell of 96 atoms whose images lie 9.8 Å apart. There, at one mean-value k-point, away from Γ, VASP relaxed 16 defect structures with PBEsol, and then, with r²SCAN, the best at each charge that the defect held. A relaxation stops, often at its first step in the second functional, once it is predicted to gain under 4 meV more in the first or 8 meV in the second, and that gain is counted. One that runs out of steps may have up to 50 meV left. The size correction (after Kumagai and Oba) uses a static permittivity taken as 6.3 to 10.4 by axis. In our DFT code's perturbation theory with r²SCAN a polar vibration is too near zero in frequency to fix the permittivity, and that vibration is taken as real and very soft.", "At a charge of 0, it has 8 O at 2.34 to 2.60 Å, where Nd had 8 O at 2.38 to 2.60 Å. At a charge of +1 the defect has the localised hole. 59% of its orbital is on one O, with 30% in all on two more O nearby. The first O's bond to Mo, of 1.78 Å, lengthens by 0.13 Å, its bond to Sm, of 2.34 Å, lengthens by 0.14 Å, and its bond to Rb, of 3.05 Å, lengthens by 0.10 Å. Farther out, one O at 2.69 Å moves most, by 0.42 Å inwards.", "The following capture's numbers are only for information, and aren't settled, since the energy of one of its two charges isn't. At a charge of +1 the defect can capture an electron from the conduction-band bottom, which frees 4.22 eV. The atoms then move, by 5.6 amu^½ Å in mass-weighted distance, and give 1.50 eV to phonons, so the emission peaks at 2.71 eV. Of that relaxation, 0.31 eV is the correction for the cell's size, mostly for the ions' polarisation beyond it. The motion and its forces are only those within the cell. By the forces that set off that motion, the phonons' mean energy is 55 meV, and so the Huang–Rhys factor is 27. That makes the band 0.68 eV wide at half its height in the cold, and 0.76 eV at 300 K. The two states' parabolas cross 1.2 eV up, which is the classical barrier to capture without light. Any error in HSE06's gap passes into these energies.", "A hole traps itself beside it by 0.91 eV, and in the perfect crystal by 0.89 eV, so the defect hardly binds it, and the energy and levels at a charge of +1 aren't counted.", "These numbers aren't settled, and are only for information. With the Fermi level at the valence-band top, the formation energy came out at 0.28 eV at a charge of +2 and −0.85 eV at +1. A localised carrier's energy is from an orbital of the distorted cell without it, and moves with its band edge from r²SCAN to HSE06. Counted from the valence-band top, the runs put the level (+1/0) at 0.91 eV."]}, "run_times": {"this_property": ["Our DFT code, r²SCAN single point (48 atoms, 12 k-points): 31 s on 4 vCPUs (AMD EPYC).", "Our DFT code, HSE06 single point with band energies (48 atoms, 8 k-points, bands at 1 k-point): 2.8 min on 32 vCPUs (AMD EPYC).", "Our DFT code, r²SCAN single point with band energies (48 atoms, 24 k-points, bands at 4 k-points): 17 s on 16 vCPUs (AMD EPYC).", "Our DFT code, r²SCAN DFPT Γ-point phonons, permittivity and Born charges with their ground state (48 atoms, 12 k-points): 29 min on 16 vCPUs (AMD EPYC).", "pydefect, finite-size charge corrections, 19 runs: 3 to 4 s each on 4 vCPUs (AMD EPYC), summing to 58 s.", "Its runs, timed or not, include those on the perfect crystal, and any on an element, but not those behind its hull of competing phases."]}}